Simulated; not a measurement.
{"formula": "BaPtV2O8", "space_group": "C2/m", "property": "electric field gradients and quadrupole couplings", "method": {"name": "r²SCAN", "program": "dft", "known_error": "In our tests on 74 crystals, 83 quadrupole couplings of various elements lay typically 10% from the measured ones, and within 25% four times in five, though small ones can be far off."}, "notes": ["The gradients are for atoms at rest. Vzz is the tensor's principal value of largest size. A coupling is the size of eQVzz/h, for the isotope's tabulated quadrupole moment Q (Stone, IAEA, INDC(NDS)-0833, 2021). A site's number counts its element's sites in the structure's order.", "Spin–orbit coupling is left out, which can move the gradients at and beside Pt. In our tests it moved some heavy elements' by next to nothing, and Bi's in Bi₂Se₃ by over half.", "The remaining notes are on the crystal's structure and ground state.", "In our tests on thirteen oxides of pentavalent V, the gap in r²SCAN was from 13% narrower than the measured one to 30% wider, and more often wider."], "values": {"sites": {"Ba": {"Vzz_1e21_V_per_m2": -17.9, "asymmetry": 0.08, "isotope": "137Ba", "quadrupole_coupling_size_MHz": 102, "highest_NQR_line_MHz": 51.2}, "Pt": {"Vzz_1e21_V_per_m2": null}, "V": {"Vzz_1e21_V_per_m2": 0.71, "asymmetry": 0.74, "Vzz_axis": "at 62° to its shortest bond (to O)", "isotope": "51V", "quadrupole_coupling_size_MHz": 0.895, "highest_NQR_line_MHz": 0.18}, "O1": {"Vzz_1e21_V_per_m2": 8.4, "asymmetry": 0.15, "isotope": "17O", "quadrupole_coupling_size_MHz": 5.2, "highest_NQR_line_MHz": 1.55}, "O2": {"Vzz_1e21_V_per_m2": 0.33, "asymmetry": 0.54, "isotope": "17O", "quadrupole_coupling_size_MHz": 0.205, "highest_NQR_line_MHz": 0.059}, "O3": {"Vzz_1e21_V_per_m2": 10.3, "asymmetry": 0.22, "isotope": "17O", "quadrupole_coupling_size_MHz": 6.37, "highest_NQR_line_MHz": 1.89}}}, "structure": {"cell": {"a": 8.523, "b": 5.591, "c": 7.656, "beta": 94.34}, "sites": [["Ba", "2a", 0, 0, 0], ["Pt", "2c", 0, 0, 0.5], ["V", "4i", 0.3744, 0, 0.702], ["O", "4i", 0.2293, 0, 0.5388], ["O", "4i", 0.3129, 0, 0.902], ["O", "8j", 0.009, 0.2422, 0.3107]], "relaxed_in": "r²SCAN", "starting_structure": "a calculated one, made by putting other elements into a structure from the Materials Project or the Crystallography Open Database and relaxing it with the learned potential PET-OMat"}, "ground_state": {"method": "r²SCAN", "program": "dft", "energy_above_hull_meV_per_atom": 0, "magnetic_order": "none"}, "notes_on_the_results": {"notes": ["In 10²¹ V/m², Vzz comes out as +3.48 (asymmetry 0.48) at Pt. That isn't given as a value, since it's what is left of large parts that cancel, on which our codes have disagreed.", "By Löwdin's projections, V's d orbitals hold 3.28 electrons, and dxy + dx²−y² − (dxz + dyz)/2 − dz² is +0.01, with z along the axis of Vzz. These counts move charge from anions to cations, so they compare only between sites with like neighbours, and to about 0.03 electron. A positive imbalance makes Vzz more positive, but uneven p orbitals, which aren't counted, often outweigh it."]}, "run_times": {"this_property": ["r²SCAN single point with electric field gradients (12 atoms, 240 k-points): 17 s on 4 vCPUs (AMD EPYC).", "r²SCAN single point (12 atoms, 240 k-points): 25 s on 4 vCPUs (AMD EPYC).", "Together these used 2.8 vCPU-minutes."]}}